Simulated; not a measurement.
{"formula": "CsRbNpBr6", "space_group": "P-31c", "property": "effective masses", "method": {"name": "r²SCAN+rVV10 without spin–orbit coupling or phonons, as the bare bands' conductivity masses, averaged over each edge's carriers at 300 K", "program": "The DFT code and BoltzTraP2 26.3.1"}, "notes": ["A carrier's mass is the harmonic mean over directions.", "The distance to the next band is the least at one k-point, among the states within 0.1 eV of the edge.", "A density-of-states mass is that of one band with both spins which would hold as many carriers.", "Spin–orbit coupling splits a degenerate valence top, and can make the holes' density-of-states mass lighter.", "The moments are held in their order, which a real crystal may have lost at 300 K. Another order, even of nearly the same energy, can halve or double a heavy mass.", "Values are capped at 50 mₑ. A heavier mass is only rough, and the interpolation's noise can make it far too light.", "In reality an actinide's 5f bands are much changed by spin–orbit coupling and by correlation, which are left out, so the figures for any edge that is made of them are only a rough guide.", "Coordinates of k are in the reciprocal axes of the conventional cell.", "The remaining notes are on the crystal's structure and ground state.", "A partly filled 5f shell has several states in r²SCAN, and a calculation can end in one that is up to 0.1 eV per atom above the lowest, with another gap and another ranking of the magnetic orders.", "The ground state's moments on neptunium are the spins alone, without the orbital moments that spin–orbit coupling brings. The real moments on neptunium, and their order, may be quite different, or they may vanish.", "r²SCAN puts the filled 5f levels of neptunium too high and the empty ones too low, so the real gap may be much wider than r²SCAN's, as it was by 1.5 to 2 eV in our tests of three dioxides.", "With spin–orbit coupling a gap in r²SCAN+rVV10 is usually too narrow, so it needn't be nearer the real one than the gap without.", "r²SCAN+rVV10 can choose the wrong magnetic order, or give one to a crystal that really has none."], "caution": "Some of these results are doubtful; see the notes after them.", "structure": {"cell": {"a": 8.627, "c": 11.539}, "sites": [["Cs", "2c", "1/3", "2/3", 0.25], ["Rb", "2b", 0, 0, 0], ["Np", "2d", "2/3", "1/3", 0.25], ["Br", "12i", 0.0759, 0.3978, 0.6136]], "relaxed_in": "r²SCAN+rVV10", "starting_structure": "a calculated one from the Alexandria database"}, "values": {"electron_mass_mₑ": 46, "electron_masses_by_direction_mₑ": {"in the ab plane": "over 50", "along c": 31}, "electron_density_of_states_mass_mₑ": 19, "effective_density_of_conduction_states_at_300_K_per_cm3": 2e+21, "conduction_bottom_at": "near k = (0.33, 0.33, 0.11)", "distance_to_the_next_conduction_band_of_its_spin_eV": 0.0, "distance_to_the_conduction_bottom_of_the_other_spin_eV": 0.58, "hole_mass_mₑ": 8.0, "hole_masses_by_direction_mₑ": {"in the ab plane": 21, "along c": 3.6}, "hole_density_of_states_mass_mₑ": 6.6, "effective_density_of_valence_states_at_300_K_per_cm3": 4.2e+20, "valence_top_at": "Γ", "distance_to_the_next_valence_band_of_its_spin_eV": 0.0, "distance_to_the_valence_top_of_the_other_spin_eV": 0.48}, "ground_state": {"method": "r²SCAN+rVV10", "program": "dft", "energy_above_hull_meV_per_atom": 74, "magnetic_order": "ferromagnetic", "kind_of_order_is_decided_in_this_method": false}, "notes_on_the_results": {"notes": ["The conduction band comes within 0.02 eV of its bottom at Γ too.", "Electrons, whose edge lies at a point near k = (0.33, 0.33, 0.11): 61 mₑ in the ab plane and 30.7 along c, with a harmonic mean of 45.7. Their band comes within 0.02 eV of that edge at Γ, where the gap counts as direct. Their density-of-states mass, that of one band with both spins which would hold as many carriers as all their valleys do, is 18.6 mₑ. At the edge's own wavevector, the next band of its spin lies 0.04 eV higher. Among the states within 0.1 eV of the edge, that vertical distance falls to zero. The other spin's edge lies about 0.58 eV higher.", "Two bands of one spin meet at the valence top, to within 5 meV.", "The gap of these bands, 1.65 eV, is well under HSE06's, 2.95, so their edges may be other states than the real ones, or have other shapes.", "A check of the slopes at some points suggests that the interpolation makes the electrons about 9% too heavy.", "The remaining notes are on the crystal's structure and ground state.", "The magnetic order is undecided, since the lowest states are too close to rank with confidence. The spins lie 7.6 Å or more apart and hardly couple, so they would be paramagnetic at all but the lowest temperatures.", "The gap depends on the order: in r²SCAN+rVV10 and on the same k-points, another state, with opposed spins and no net moment, has a gap that is 0.11 eV wider."], "on_the_method": {"known_error": "We have no test on magnets or on bands as narrow as its electrons' and holes', whose masses depend strongly on the functional, and whose real carriers often hop as small polarons."}}, "run_times": {"this_property": ["r²SCAN+rVV10 single point with band energies, 5 runs (18 atoms, 81 k-points, spin-polarised): from 72 s (bands at 16 k-points) to 6.7 min (bands at 320 k-points) on 16 vCPUs (Intel Xeon), summing to 16 min.", "BoltzTraP2, band interpolation and Boltzmann transport (18 atoms, 16 bands, 156 irreducible k-points): 5 s on 4 vCPUs (AMD EPYC).", "Together these used 4.2 vCPU-hours."]}}